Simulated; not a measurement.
{"material": "amorphous Nb₅₈Zr₃₀Ti₇Hf₅ oxide", "family": "optical oxide films and glasses", "design": {"base": "Nb", "second": "Zr", "second_percent": 30, "third": "Ti", "third_percent": 7, "fourth": "Hf", "fourth_percent": 5}, "nominal_atomic_percent": {"Hf": 1.52, "Nb": 17.63, "O": 69.6, "Ti": 2.13, "Zr": 9.12}, "method": "One cell of this glass, which learned potentials quenched from the melt and DFT then relaxed. One cell's values scatter about the glass's. Springs kept the hot anions from pairing. So fast a quench leaves more disorder than a real glass has, and the composition may really crystallise or unmix. VASP then calculated the cells in r²SCAN+rVV10 at one k-point, without spin. A cell counts as relaxed if no force is over 0.15 eV/Å. A learned potential proposes how the ions follow a strain or a field, and directions in which it slides are pinned. That can leave one cell's modulus a fifth too high. The moduli are Voigt's averages, an upper bound. Neighbours are counted within 1.32 times the cation's usual distance to its three nearest anions, and their means are over the cations. The mean bond length averages each kind of bond's median. The formation energy is from the elements' crystals and molecules, whose runs had their own cutoff and k-meshes, with no correction. The electrons' responses are plain r²SCAN's. The spectrum is of independent electrons on a finer mesh, with the empty bands raised by HSE06's shift. Tauc's line is fitted where α is 30,000 to 200,000 per cm, and no gap is given where it ends well below the cells' lowest transitions. The index is at 633 nm, from ε∞ in a finite field, with that spectrum's dispersion.", "check_against_measurements": {"summary": "Against measurements on dense films and bulk glasses of oxides and oxynitrides, this method's mean error, and its root-mean-square error in a change, were: density 1% low and 5% (45 cases); Young's modulus 18% low and 21% (29 cases); index 1% high and 3% (34 cases); dielectric constant κ 3% low and 37% (76 cases); Tauc gap 13% low and 23% (31 cases, and 1 with no value). Over amorphous materials of all sorts, they were 1% high and 2% for 50 bond lengths, and 1% high and 13% for 53 coordination numbers. No formation energy or thermal conductivity was compared.", "properties": {"density": {"bar": "met", "least_change_taken_as_resolved": "12%"}, "Young's modulus": {"bar": "missed, with an error in a change of 21% (23% among films), against a bar of 11% and 64% for predicting no change", "least_change_taken_as_resolved": "26%"}, "refractive index": {"bar": "missed, with an error in a change of 4.1% among films, against a bar of 3.5% and 19% for predicting no change", "least_change_taken_as_resolved": "7%"}, "dielectric constant κ": {"bar": "missed, with an error in a change of 37% (45% among films), against a bar of 15% and 90% for predicting no change", "least_change_taken_as_resolved": "57%"}, "Tauc gap": {"bar": "missed, with an error in a change of 23%, against a bar of 9% and 39% for predicting no change", "least_change_taken_as_resolved": "26%"}, "mean bond length": {"bar": "missed, with an error in a change of 2.7% among films, against a bar of 2% and 22% for predicting no change", "least_change_taken_as_resolved": "4%"}, "mean coordination number": {"bar": "missed, with an error in a change of 13% (15% among films), against a bar of 10% and 69% for predicting no change", "least_change_taken_as_resolved": "17%"}}}, "known_limit": "In the comparison with measurements, five of nine films with much La or Zr had a calculated κ of 1.6 to 1.8 times the measured one, though two of LaLuO₃ had a third too little. So a rise in κ that comes from adding either may not be real.", "atoms_in_the_cell": {"Hf": 1, "Nb": 18, "O": 71, "Ti": 2, "Zr": 10}, "density_g_per_cm3": 5.101, "youngs_modulus_gpa": 96.213, "mean_coordination": 6.032, "mean_bond_length_angstrom": 2.035, "formation_energy_ev_per_atom": -3.147, "static_dielectric_constant": 28.742, "refractive_index": 2.27, "tauc_gap_ev": 4.213, "bulk_modulus_gpa": 99.271, "shear_modulus_gpa": 35.942, "electronic_dielectric_constant": 4.901, "hse06_gap_between_levels_at_gamma_ev": 4.31, "failures": [], "structure_from_the_learned_potential": {"cubic_cell_side_angstrom": 10.927, "positions_angstrom": {"Hf": [[9.802, 3.65, 8.449]], "Nb": [[0.405, 4.655, 0.776], [5.391, 10.608, 3.234], [4.791, 8.842, 6.199], [9.356, 0.715, 9.328], [4.393, 4.783, 8.988], [5.133, 7.759, 9.627], [4.272, 4.878, 5.327], [0.628, 4.27, 5.402], [6.546, 7.482, 1.876], [2.367, 7.351, 4.555], [1.854, 10.184, 2.353], [2.577, 2.061, 10.779], [0.03, 1.938, 2.722], [8.09, 8.834, 10.206], [1.66, 1.216, 7.381], [7.116, 3.903, 10.566], [3.251, 2.73, 3.288], [8.652, 4.746, 2.911]], "O": [[3.769, 4.845, 7.21], [5.474, 4.747, 0.005], [10.788, 0.063, 10.243], [8.355, 0.454, 5.782], [7.158, 0.386, 3.382], [9.423, 1.568, 1.655], [2.825, 6.915, 2.84], [4.411, 8.167, 7.971], [3.461, 1.277, 7.216], [8.318, 6.656, 3.218], [2.635, 8.574, 6.14], [10.04, 1.891, 4.359], [10.865, 10.878, 2.842], [10.255, 1.692, 7.949], [8.105, 10.716, 10.743], [7.769, 3.455, 3.862], [6.568, 8.466, 5.868], [6.956, 7.287, 10.759], [5.695, 9.518, 10.193], [1.33, 3.386, 3.581], [0.951, 2.672, 0.82], [3.691, 9.955, 2.095], [8.441, 6.503, 6.533], [0.776, 7.997, 8.627], [4.298, 1.021, 9.923], [4.58, 1.417, 3.409], [1.19, 2.642, 6.13], [4.216, 6.933, 5.152], [4.826, 7.555, 0.96], [5.995, 8.714, 3.122], [8.402, 3.464, 6.773], [6.06, 4.85, 5.672], [9.14, 9.838, 8.579], [2.114, 5.2, 0.897], [3.949, 4.592, 3.252], [3.267, 8.978, 10.242], [10.483, 6.215, 1.588], [9.55, 9.029, 6.153], [8.748, 2.493, 9.927], [3.269, 3.56, 9.753], [7.131, 8.397, 8.58], [5.97, 5.835, 2.443], [1.559, 10.365, 8.221], [7.351, 0.695, 8.327], [10.012, 5.124, 4.46], [2.119, 5.415, 5.186], [1.982, 1.16, 2.899], [0.496, 7.336, 5.38], [5.526, 10.371, 7.163], [8.227, 4.812, 9.087], [2.3, 0.197, 0.346], [3.767, 6.305, 9.972], [1.725, 9.096, 3.805], [1.575, 1.98, 9.081], [5.708, 10.9, 1.313], [3.7, 3.102, 5.145], [10.866, 4.571, 9.947], [5.895, 3.395, 8.715], [8.051, 4.727, 1.056], [9.846, 8.292, 10.56], [8.109, 8.741, 1.419], [10.172, 3.815, 2.239], [0.918, 8.954, 1.176], [10.868, 4.711, 7.063], [5.861, 6.112, 8.528], [6.661, 2.409, 0.616], [4.383, 10.031, 4.773], [0.613, 10.84, 5.961], [9.755, 8.797, 3.649], [3.544, 2.811, 1.336], [6.194, 2.034, 6.13]], "Ti": [[4.271, 10.403, 0.083], [7.782, 2.264, 5.487]], "Zr": [[7.247, 5.24, 7.305], [9.428, 7.221, 4.985], [10.015, 8.121, 1.726], [4.043, 5.743, 1.458], [0.766, 8.891, 6.9], [9.975, 10.634, 4.747], [7.626, 9.845, 7.148], [1.215, 9.341, 9.996], [5.47, 1.366, 7.997], [7.605, 0.886, 1.427]]}}, "structure_relaxed_by_dft": {"cubic_cell_side_angstrom": 10.915, "positions_angstrom": {"Hf": [[9.808, 3.634, 8.374]], "Nb": [[0.267, 4.709, 0.741], [5.403, 10.464, 3.218], [4.736, 8.882, 6.232], [9.334, 0.715, 9.325], [4.396, 4.748, 8.968], [5.117, 7.688, 9.644], [4.271, 4.892, 5.333], [0.548, 4.232, 5.297], [6.615, 7.335, 1.858], [2.339, 7.298, 4.515], [1.855, 10.187, 2.374], [2.496, 2.086, 10.787], [0.057, 2.016, 2.705], [8.018, 8.86, 10.201], [1.628, 1.229, 7.36], [7.171, 3.917, 10.524], [3.331, 2.693, 3.307], [8.456, 4.781, 2.888]], "O": [[3.76, 4.861, 7.204], [5.496, 4.721, 0.011], [10.761, 0.056, 10.249], [8.326, 0.512, 5.778], [7.154, 0.274, 3.404], [9.424, 1.549, 1.681], [2.743, 6.761, 2.834], [4.402, 8.157, 8.016], [3.43, 1.291, 7.246], [8.535, 6.819, 3.069], [2.641, 8.532, 6.155], [10.122, 2.018, 4.391], [0.005, 0.033, 2.898], [10.257, 1.653, 7.918], [8.067, 10.754, 10.735], [7.734, 3.362, 3.812], [6.512, 8.487, 5.849], [7.002, 7.198, 10.757], [5.724, 9.385, 10.362], [1.364, 3.443, 3.521], [0.92, 2.692, 0.82], [3.702, 9.888, 2.09], [8.406, 6.575, 6.497], [0.763, 7.979, 8.642], [4.327, 0.972, 9.925], [4.618, 1.388, 3.364], [1.195, 2.652, 6.141], [4.19, 6.9, 5.12], [4.865, 7.213, 1.079], [5.968, 8.592, 3.079], [8.362, 3.474, 6.752], [6.066, 4.834, 5.66], [9.088, 9.81, 8.591], [2.027, 5.183, 0.791], [4.127, 4.589, 3.278], [3.278, 8.93, 10.302], [10.58, 6.337, 1.475], [9.545, 9.09, 6.169], [8.736, 2.495, 9.871], [3.342, 3.471, 9.726], [7.045, 8.418, 8.582], [6.542, 5.583, 2.56], [1.537, 10.354, 8.245], [7.325, 0.684, 8.315], [9.874, 5.133, 4.426], [2.06, 5.38, 5.167], [2.033, 1.213, 2.847], [0.474, 7.346, 5.36], [5.462, 10.377, 7.179], [8.253, 4.813, 9.017], [2.327, 0.214, 0.371], [3.731, 6.248, 9.927], [1.734, 9.067, 3.803], [1.551, 1.998, 9.116], [5.687, 0.025, 1.328], [3.656, 3.104, 5.147], [10.822, 4.551, 9.879], [5.925, 3.394, 8.689], [8.257, 4.744, 0.888], [9.776, 8.332, 10.588], [7.985, 8.788, 1.409], [10.097, 3.87, 2.229], [0.875, 9.016, 1.205], [10.814, 4.703, 6.971], [5.874, 6.091, 8.549], [6.724, 2.471, 0.675], [4.331, 10.012, 4.748], [0.673, 10.848, 5.955], [9.719, 8.939, 3.671], [3.516, 3.047, 1.331], [6.109, 2.039, 6.145]], "Ti": [[4.273, 10.378, 0.116], [7.689, 2.29, 5.496]], "Zr": [[7.254, 5.276, 7.281], [9.415, 7.289, 4.959], [9.919, 8.17, 1.756], [3.909, 5.425, 1.402], [0.778, 8.883, 6.911], [9.978, 10.719, 4.772], [7.606, 9.836, 7.127], [1.211, 9.319, 10.01], [5.436, 1.382, 8.049], [7.592, 0.897, 1.474]]}}, "run_times": ["melt and quench on the learned potential PET-MAD-S 1.6 (with VASP's single points, to correct its pressure), 6 runs (99 to 102 atoms): 10,118 to 17,154 s each on 4 vCPUs (AMD EPYC).", "r²SCAN+rVV10 relaxation in VASP, 6 runs (99 to 102 atoms): 686 to 1,442 s each on 16 vCPUs (AMD EPYC, Intel Xeon).", "r²SCAN response to a field in VASP, 4 runs (99 to 102 atoms): 1,834 to 3,374 s each on 16 vCPUs (AMD EPYC, Intel Xeon).", "r²SCAN+rVV10 force constants in VASP, 4 runs (99 to 102 atoms): 685 to 3,382 s each on 16 vCPUs (AMD EPYC, Intel Xeon).", "r²SCAN+rVV10 elastic constants in VASP, 6 runs (99 to 102 atoms): 994 to 2,285 s each on 16 vCPUs (AMD EPYC, Intel Xeon).", "HSE06 levels in VASP, 4 runs (99 to 102 atoms): 248 to 470 s each on 16 vCPUs (AMD EPYC, Intel Xeon).", "r²SCAN optical spectrum in VASP, 4 runs (99 to 102 atoms): 975 to 1,398 s each on 16 vCPUs (AMD EPYC)."]}